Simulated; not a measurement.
{"formula": "KTlSeO4", "space_group": "Cmcm", "property": "electric field gradients and quadrupole couplings", "method": {"name": "r²SCAN", "program": "dft", "known_error": "In our tests on 74 crystals, 83 quadrupole couplings of various elements lay typically 10% from the measured ones, and within 25% four times in five, though small ones can be far off."}, "notes": ["The gradients are for atoms at rest. Vzz is the tensor's principal value of largest size. A coupling is the size of eQVzz/h, for the isotope's tabulated quadrupole moment Q (Stone, IAEA, INDC(NDS)-0833, 2021). A site's number counts its element's sites in the structure's order.", "Spin–orbit coupling is left out, which can move the gradients at and beside Tl. In our tests it moved some heavy elements' by next to nothing, and Bi's in Bi₂Se₃ by over half.", "We haven't compared a gradient at Tl with measurement, so the known error doesn't cover it.", "The remaining notes are on the crystal's structure and ground state.", "The gap in r²SCAN is typically 20 to 30% too narrow, by our tests.", "With spin–orbit coupling a gap in r²SCAN is usually too narrow, so it needn't be nearer the real one than the gap without."], "structure": {"cell": {"a": 6.217, "b": 10.297, "c": 8.195}, "sites": [["K", "4a", 0, 0, 0], ["Tl", "4c", 0, 0.3136, 0.25], ["Se", "4c", 0, 0.6514, 0.25], ["O", "8f", 0, 0.2559, 0.5868], ["O", "8g", 0.2149, 0.5559, 0.25]], "relaxed_in": "r²SCAN", "starting_structure": "a calculated one, made by putting other elements into a structure from the Materials Project or the Crystallography Open Database and relaxing it with the learned potential PET-OMat"}, "values": {"sites": {"K": {"Vzz_1e21_V_per_m2": 0.46, "asymmetry": 0.23, "Vzz_axis": "along a", "isotope": "39K", "quadrupole_coupling_size_MHz": 0.668, "highest_NQR_line_MHz": 0.337}, "Tl": {"Vzz_1e21_V_per_m2": 7.42, "asymmetry": 0.13}, "Se": {"Vzz_1e21_V_per_m2": 1.56, "asymmetry": 0.28}, "O1": {"Vzz_1e21_V_per_m2": 16.9, "asymmetry": 0.0, "isotope": "17O", "quadrupole_coupling_size_MHz": 10.5, "highest_NQR_line_MHz": 3.14}, "O2": {"Vzz_1e21_V_per_m2": 16.6, "asymmetry": 0.09, "isotope": "17O", "quadrupole_coupling_size_MHz": 10.3, "highest_NQR_line_MHz": 3.07}}}, "ground_state": {"method": "r²SCAN", "program": "dft", "energy_above_hull_meV_per_atom": 10, "magnetic_order": "none"}, "run_times": {"this_property": ["r²SCAN single point with electric field gradients (14 atoms, 144 k-points): 12 s on 4 vCPUs (Intel Xeon)."]}}